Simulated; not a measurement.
{"formula": "ZrIrGa", "space_group": "P-62m", "property": "Bader charges", "method": {"name": "r²SCAN, with Bader's analysis of the density", "program": "our DFT code", "known_error": "In our tests on over 100 crystals, our DFT code's and VASP's mean charges of an element differed by 0.01 e in the median, and by about 0.3 e at most, in perchlorates, where our DFT code's match a calculation with all the electrons."}, "notes": ["Sites are numbered by element in the order of the structure's list, and are given only where an element's atoms differ by 0.05 e or more.", "A Bader charge is not an oxidation state: in a salt it's usually smaller, and in an alloy it also counts how the atoms share the space.", "Our own script averages the atoms' charges, and gives any maximum of the density on a bond between two like atoms of a non-metal or metalloid to those atoms.", "Electrons between the atoms, as in an electride, count as an atom's unless the density has a maximum there.", "The values leave out spin–orbit coupling."], "structure": {"cell": {"a": 7.205, "c": 3.435}, "sites": [["Zr", "3f", 0.3968, 0, 0], ["Ir", "1a", 0, 0, 0], ["Ir", "2d", "1/3", "2/3", 0.5], ["Ga", "3g", 0.7326, 0, 0.5]], "relaxed_in": "r²SCAN", "starting_structure": "a calculated one from the Alexandria database"}, "values": {"mean_charges_e": {"Zr": 1.72, "Ir": -1.85, "Ga": 0.13}, "charges_of_unlike_sites_e": {"Ir1": -1.62, "Ir2": -1.96}, "mean_basin_volumes_Å3": {"Zr": 13.2, "Ir": 23.6, "Ga": 14.7}}, "ground_state": {"method": "r²SCAN", "program": "our DFT code", "energy_above_hull_meV_per_atom": 0, "magnetic_order": "none"}, "run_times": {"this_property": ["Our DFT code, r²SCAN single point with Bader charges (9 atoms, 686 k-points): 33 s on 4 vCPUs (AMD EPYC)."]}}